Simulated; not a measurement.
{"formula": "YPt2Au", "space_group": "I4/mmm", "property": "orbital make-up of the electronic states", "method": {"name": "r²SCAN, with Löwdin's projections of the states", "program": "our DFT code", "known_error": "In our tests on 61 crystals, our DFT code and VASP agreed within 0.05 eV on a centre and 1 point on a share nine times in ten, but another choice of orbitals often changes a share by 10 to 60% of itself, and typically moves a centre by 0.1 eV, or by 0.3 for an early metal's d and 0.7 for a metal's p."}, "notes": ["Our DFT code projects the states on free atoms' orbitals, made orthogonal by Löwdin's method, and our own script averages over energy, so counts and shares are approximate.", "A shell's centre is the mean energy of the middle 80% of its filled states, over all its element's atoms, and its marks are the means around their 10% and 90% points. Its count includes its share of the bonds, so a formally empty shell has one too.", "Energies are from the Fermi level, and states are counted down to −12 eV, or −17 for Y 4d. A shell may have gaps between its marks, so its centre is a mean and needn't be a level. Weight in a distant band can pull a mark far out, and the centre too.", "Densities of states are of both spins, and are converged to about 5%, except beside narrow peaks and in dips. Those at the Fermi level are averaged over about 0.1 eV, so beside a steep edge they take in its tail.", "The rest of the states lies in shells that aren't named, such as most elements' outer s, or in no orbital, as between the atoms. Most metals' empty p shells aren't projected on, so their neighbours' counts and shares take in part of that weight.", "The d shell of Y is wide enough to take in part of the neighbours' states, so its weight in the filled states and at the Fermi level can be too high.", "These states are calculated without spin–orbit coupling, which would split Au 5d and Pt 5d."], "values": {"filled_shells": {"Y 4d": {"electrons_per_atom": 2.2, "centre_eV": -3.3, "lower_mark_eV": -5.9, "upper_mark_eV": -0.6}, "Pt 5d": {"electrons_per_atom": 9.1, "centre_eV": -2.77, "lower_mark_eV": -5.0, "upper_mark_eV": -1.2}, "Au 5d": {"electrons_per_atom": 9.6, "centre_eV": -4.73, "lower_mark_eV": -5.8, "upper_mark_eV": -2.2}}, "states_at_the_fermi_level_per_eV_per_atom": 0.3, "mean_states_per_eV_per_atom_in_ranges_from_the_fermi_level": {"−1.5 to 0 eV": 0.78, "−0.3 to 0 eV": 0.31, "0 to 0.3 eV": 0.29, "0 to 1.5 eV": 0.29}, "shares_at_the_fermi_level_percent": {"Pt 5d": 36, "Y 4d": 27, "Au 5d": 4, "the rest": 33}, "states_at_the_fermi_level_per_eV_per_atom_of_its_element": {"Y 4d": 0.33, "Pt 5d": 0.22, "Au 5d": 0.043}}, "structure": {"cell": {"a": 4.184, "c": 8.263}, "sites": [["Y", "2a", 0, 0, 0], ["Pt", "4d", 0, 0.5, 0.25], ["Au", "2b", 0, 0, 0.5]], "relaxed_in": "r²SCAN", "starting_structure": "a calculated one from the Alexandria database"}, "ground_state": {"method": "r²SCAN", "program": "our DFT code", "energy_above_hull_meV_per_atom": 66, "magnetic_order": "none"}, "notes_on_the_results": {"notes": ["Within 1.5 eV of the Fermi level the density of states, per eV and atom and averaged over about 0.1 eV, is highest (1.60) at −1.35 eV. Within 1.5 eV of the Fermi level it is lowest (0.24) at +0.35 eV."]}, "run_times": {"this_property": ["Our DFT code, r²SCAN single point with density of states (4 atoms, 10×10×10 k-mesh, 18×18×18 k-mesh for the density of states): 34 s on 4 vCPUs (Intel Xeon)."]}}